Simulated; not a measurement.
{"formula": "RbBaNpO4", "space_group": "I4mm", "property": "orbital make-up of the electronic states", "method": {"name": "r²SCAN+U (U = 1 eV on Np), with Löwdin's projections of the states", "program": "dft", "known_error": "We haven't tested it with a U on an f shell, and without a U another choice of orbitals often changes a share by 10 to 60% of itself, and typically moves a centre by 0.1 eV, or by 0.3 for an early metal's d and 0.7 for a metal's p."}, "notes": ["The DFT code projects the states on free atoms' orbitals, made orthogonal by Löwdin's method, and our own script averages over energy, so counts and shares are approximate.", "A shell's centre is the mean energy of the middle 80% of its filled states, over all its element's atoms, and its marks are the means around their 10% and 90% points. Its count includes its share of the bonds, so a formally empty shell has one too.", "What a shell has below the lowest energy that is counted, as in the 2s bands of N, O and F, is left out, so its count can be short.", "Energies are from the valence-band top, and states are counted down to −12 eV, or −17 for Rb 4p and Ba 5p. A shell may have gaps between its marks, so its centre is a mean and needn't be a level. Weight in a distant band can pull a mark far out, and the centre too.", "The U lowers the filled states of the shell that it acts on and raises the empty ones, so these figures depend on its size.", "In reality the 5f states of Np are much changed by spin–orbit coupling and by correlation, which are left out, so their figures are only a rough guide.", "The shares of the highest filled and the lowest empty state are means over any states that are degenerate with them. Those within 0.3 eV can differ, since a flatter band nearby can outweigh that state.", "The rest of the states lies in shells that aren't named, such as most elements' outer s, or in no orbital, as between the atoms. Most metals' empty p shells aren't projected on, so their neighbours' counts and shares take in part of that weight.", "The empty d shell of Ba is projected on for the shares, and not for the counts.", "The d shells of Ba and Np are wide enough to take in part of the neighbours' states, so their weight in the filled states can be too high.", "These states are calculated without spin–orbit coupling, which would split Ba 5p and Rb 4p.", "The remaining notes are on the crystal's structure and ground state.", "The ground state's moments on neptunium are the spins alone, without the orbital moments that spin–orbit coupling brings. The real moments on neptunium, and their order, may be quite different, or they may vanish.", "With spin–orbit coupling a gap in r²SCAN+U is usually too narrow, so it needn't be nearer the real one than the gap without.", "r²SCAN+U can choose the wrong magnetic order, or give one to a crystal that really has none."], "caution": "The crystal's structure or ground state is in some doubt; see the notes after the results.", "structure": {"cell": {"a": 4.441, "c": 13.312}, "sites": [["Rb", "2a", 0, 0, 0], ["Ba", "2a", 0, 0, 0.291], ["Np", "2a", 0, 0, 0.6443], ["O", "2a", 0, 0, 0.4935], ["O", "2a", 0, 0, 0.7956], ["O", "4b", 0, 0.5, 0.158]], "relaxed_in": "r²SCAN+U (U = 1 eV on Np)", "starting_structure": "a calculated one from the Alexandria database"}, "values": {"filled_shells": {"Rb 4p": {"electrons_per_atom": 5.9, "centre_eV": -10.72, "lower_mark_eV": -10.8, "upper_mark_eV": -10.7}, "Ba 5p": {"electrons_per_atom": 5.9, "centre_eV": -12.48, "lower_mark_eV": -12.6, "upper_mark_eV": -12.0}, "Np 6d": {"electrons_per_atom": 1.6, "centre_eV": -3.86, "lower_mark_eV": -4.9, "upper_mark_eV": -3.0}, "Np 5f": {"electrons_per_atom": 3.7, "centre_eV": -1.63, "lower_mark_eV": -3.3, "upper_mark_eV": -0.1}, "O 2p": {"electrons_per_atom": 4.8, "centre_eV": -2.93, "lower_mark_eV": -4.2, "upper_mark_eV": -1.7}}, "shares_within_0.3_eV_of_the_valence_band_top_percent": {"Np 5f": 77, "O 2p": 20, "Ba 5d": 1, "Np 6d": 1, "the rest": 2}, "shares_within_0.3_eV_of_the_conduction_band_bottom_percent": {"Np 5f": 88, "O 2p": 7, "Ba 5d": 2, "Np 6d": 1, "the rest": 2}, "shares_of_the_highest_filled_state_percent": {"Np 5f": 73, "O 2p": 24, "Ba 5d": 1, "the rest": 3}, "shares_of_the_lowest_empty_state_percent": {"Np 5f": 96, "O 2p": 2, "Ba 5d": 1, "the rest": 1}}, "ground_state": {"method": "r²SCAN+U", "program": "dft", "energy_above_hull_meV_per_atom": 0, "magnetic_order": "antiferromagnetic", "kind_of_order_is_decided_in_this_method": false}, "notes_on_the_results": {"notes": ["The highest energy at which Rb 4p holds most of the states is −10.64 eV, and the next band begins 5.90 eV above that. The highest energy at which Ba 5p holds most of the states is −12.19 eV, and the next band begins 1.30 eV above that.", "The remaining notes are on the crystal's structure and ground state.", "The magnetic order is undecided, since the lowest states are too close to rank with confidence.", "The gap depends on the order: in r²SCAN+U and on the same k-points, another state, with a net moment of 2.0 μB per formula unit, has a gap that is 0.61 eV narrower.", "An order of the f orbitals strains the crystal by up to 0.3% and shifts atoms by up to 0.04 Å, which is averaged out in the structure that is given.", "The electrons with a U may settle in several states, and this is the lowest that a search found in this cell."]}, "run_times": {"this_property": ["r²SCAN+U single point with density of states, 2 runs (28 atoms, 4×4×4 k-mesh, 9×9×9 k-mesh for the density of states, spin-polarised): 4.5 to 7.1 min each on 16 vCPUs.", "Of these, the runs added for the analysis of the shells (methods run: r²SCAN+U) used 1.9 vCPU-hours.", "Of these, the runs added for the analysis of the band edges (methods run: r²SCAN+U) used 73 vCPU-minutes.", "A calculation may also rest on runs that weren't added for it."]}}